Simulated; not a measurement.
{"formula": "NaAlB14", "space_group": "Imma", "property": "refractive index and optical absorption", "method": {"name": "r²SCAN by independent particles, moved to HSE06's gap, without excitons, local fields, phonons or spin–orbit coupling", "program": "dft", "known_error": "In our tests on 54 crystals with direct gaps over 1.2 eV, it missed the refractive index measured below the gap by 3% on average, while Abbe numbers were about a quarter too high, and absorption near the edge was often only half the measured."}, "notes": ["The onsets share the error of HSE06's gap. In our tests on 150 semiconductors to which it gave 1 to 4 eV, HSE06 missed the measured gap by 0.3 eV on average, and was up to about 1 eV too narrow in ionic ones.", "Coordinates of k are in the reciprocal axes of the conventional cell.", "The remaining notes are on the crystal's structure and ground state.", "The gap in r²SCAN is typically 20 to 30% too narrow, by our tests."], "caution": "Some of these results are doubtful; see the notes after them.", "values": {"refractive_index_at_long_wavelengths": 2.81, "electronic_permittivity": 7.92, "refractive_index_at_589_nm": 2.96, "refractive_index_at_589_nm_by_polarisation": {"along a": 2.97, "along b": 2.98, "along c": 2.92}, "birefringence_at_long_wavelengths": 0.044, "birefringence_at_589_nm": 0.063, "abbe_number": null, "onset_of_direct_absorption_at_1_per_μm_eV": 3.14, "onset_above_band_gap_eV": 0.86, "onset_of_direct_absorption_at_10_per_μm_eV": 3.74, "direct_absorption_at_589_nm_per_μm": 0, "efficiency_of_an_ideal_solar_cell_0.5_μm_thick_by_direct_absorption_percent": 2.7}, "structure": {"cell": {"a": 5.834, "b": 10.424, "c": 8.21}, "sites": [["Na", "4e", 0, 0.25, 0.6524], ["Al", "4c", 0.25, 0.25, 0.25], ["B", "8h", 0, 0.0857, 0.1673], ["B", "8h", 0, 0.1477, 0.3754], ["B", "8h", 0, 0.166, 0.9674], ["B", "16j", 0.1601, 0.06, 0.837], ["B", "16j", 0.2496, 0.0793, 0.0441]], "relaxed_in": "r²SCAN", "starting_structure": "a calculated one from the Materials Project"}, "ground_state": {"method": "r²SCAN", "program": "dft", "energy_above_hull_meV_per_atom": 0, "magnetic_order": "none"}, "notes_on_the_results": {"notes": ["Every transition is moved up by 0.52 eV, which makes the least direct gap 2.80 eV, as in HSE06. The band gap in HSE06 is 2.28 eV, and without phonons nothing is absorbed between the two.", "The transition across r²SCAN's least direct gap, at a point near k = (0.26, 0, 0), is weak: its Kane energy 2|p|²/m is 0.01 eV, as a mean over polarisations (0.00 along a, 0.00 along b and 0.04 along c). The first transition at that point whose mean Kane energy is 1 eV or more lies 1.88 eV higher.", "Direct absorption that is under 1 per μm, but can still matter in a thick piece, begins at the least direct gap of 2.80 eV.", "Some polarisation reaches 1 per μm at 3.07 eV, and at 3.33 eV all of them do, a spread of 0.26 eV. By axis, it is first reached at 3.07 eV along a, 3.19 eV along b and 3.33 eV along c.", "Up to 10 eV, the mean ε₂, smoothed by 0.1 eV, has a peak of 16 at 7.2 eV.", "The mean index rises by 0.1197 from 656 to 486 nm, for an Abbe number of 16.4, which doesn't count, since with phonons the crystal would absorb some of that light across its indirect gap.", "Sunlight (AM1.5G) offers 9.3 mA/cm² above the band gap of 2.28 eV, of which a film 500 nm thick on a mirror, with no reflection at its front, absorbs 1.5 by direct transitions. With only the radiative loss of a perfect absorber with that gap, a film's efficiency would be 2.7%. With so indirect a gap a real film also absorbs with a phonon's help, as silicon does, and could be far more efficient."]}, "run_times": {"this_property": ["HSE06 single point with band energies (32 atoms, 45 k-points, bands at 5 k-points): 13 s on 16 vCPUs (AMD EPYC).", "r²SCAN single point with independent-particle optics (32 atoms, 72 k-points, 36-point k-mesh for the optics, 122 bands, k·p interpolation between the k-points): 48 s on 4 vCPUs (Intel Xeon).", "r²SCAN single point with independent-particle optics (32 atoms, 72 k-points, 1 k-point for the optics, 40 empty bands): 18 s on 4 vCPUs (Intel Xeon).", "Together these used 7.9 vCPU-minutes."]}}